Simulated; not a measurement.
{"material": "amorphous Ga₃₀S₇₀", "nominal_atomic_percent": {"Ga": 30.0, "S": 70.0}, "how_its_cells_were_made": "A learned potential (a NEP) cooled 6 melts of about 100 atoms (starting temperature 1200 K) at 0.7 K/ps, under 0.3 GPa, and another, PET-MAD, annealed them. VASP, in r²SCAN+rVV10 without spin, then relaxed each glass's atoms and volume at 0 K. The melts were cooled under a load, which was chosen to bring six trial glasses near their measured densities. So fast a quench leaves more disorder than a real glass has, and the composition may really crystallise or unmix.", "cell": "Number 5 of 6. One cell's values scatter about the glass's.", "atoms_in_the_cell": {"Ga": 30, "S": 70}, "structure": {"method": "A learned potential's quench, last relaxed in r²SCAN+rVV10 by our DFT code.", "cubic_cell_side_angstrom": 13.48, "positions_angstrom": {"Ga": [[1.02, 9.42, 0.63], [1.44, 5.05, 3.41], [3.12, 2.44, 10.48], [1.21, 1.81, 4.36], [11.57, 3.75, 3.35], [4.31, 11.22, 1.67], [5.58, 12.65, 12.39], [1.32, 4.46, 7.19], [10.12, 11.48, 2.45], [9.15, 1.12, 4.37], [12.1, 11.12, 12.85], [3.45, 13.04, 4.95], [6.24, 7.96, 5.36], [11.07, 3.44, 11.04], [10.68, 9.91, 9.6], [11.67, 12.18, 6.15], [8.16, 1.14, 11.16], [0.98, 9.95, 10.46], [9.8, 9.57, 5.91], [7.15, 4.05, 3.9], [2.08, 12.61, 12.77], [12.56, 7.8, 7.54], [4.0, 9.56, 12.24], [9.85, 1.43, 8.21], [6.93, 11.53, 4.54], [11.35, 4.41, 7.43], [4.15, 6.05, 4.27], [2.49, 1.29, 7.69], [8.7, 11.42, 12.8], [10.77, 1.04, 0.47]], "S": [[11.23, 10.69, 4.39], [1.55, 1.12, 9.71], [10.71, 1.73, 2.78], [0.35, 12.22, 6.79], [3.08, 4.33, 8.73], [5.96, 1.41, 11.72], [13.47, 6.86, 2.53], [2.07, 5.72, 5.48], [2.5, 10.1, 8.8], [0.27, 11.93, 11.47], [3.55, 12.91, 7.13], [7.04, 12.53, 6.55], [6.01, 11.17, 7.68], [1.89, 8.63, 12.12], [10.43, 7.62, 6.78], [2.14, 8.37, 7.74], [11.76, 12.56, 1.16], [12.3, 9.22, 0.44], [1.73, 7.79, 2.02], [5.98, 6.87, 11.29], [12.07, 2.2, 12.61], [7.0, 11.23, 11.42], [11.05, 6.0, 13.3], [8.88, 10.16, 1.15], [9.2, 5.1, 7.93], [4.7, 11.34, 3.99], [13.47, 13.43, 3.82], [10.49, 11.46, 11.28], [6.18, 5.56, 5.29], [8.34, 12.82, 3.21], [11.69, 2.6, 8.91], [6.41, 7.92, 7.63], [9.31, 6.79, 2.56], [3.42, 5.04, 2.43], [7.47, 2.48, 1.37], [12.48, 5.31, 1.1], [5.27, 13.12, 1.04], [5.25, 1.9, 9.79], [12.6, 8.74, 9.74], [7.42, 7.3, 12.65], [0.32, 3.2, 2.77], [10.22, 11.09, 7.65], [3.11, 2.64, 12.75], [1.94, 11.44, 1.3], [4.29, 8.27, 4.37], [5.88, 3.53, 2.13], [0.7, 2.33, 6.55], [8.69, 3.43, 10.81], [9.01, 8.42, 11.87], [8.77, 0.29, 13.2], [5.02, 8.49, 10.5], [9.14, 8.15, 9.88], [3.7, 11.78, 11.4], [7.4, 9.64, 7.98], [8.75, 3.91, 0.72], [9.3, 4.85, 2.71], [11.89, 4.78, 5.27], [7.75, 2.48, 5.36], [3.34, 1.45, 3.84], [4.84, 9.24, 0.79], [1.75, 1.27, 13.41], [0.67, 8.75, 6.32], [1.05, 12.01, 4.83], [4.07, 3.0, 7.48], [8.63, 0.0, 9.33], [10.68, 0.81, 6.13], [8.36, 3.41, 8.65], [7.9, 9.4, 4.55], [13.1, 5.63, 8.32], [11.71, 5.62, 11.38]]}}, "density": {"method": "The volume that VASP's r²SCAN+rVV10 gave after the learned potential's quench.", "known_error": "It was about 4% under the measured density in 32 chalcogenide glasses and films.", "g_per_cm3": 2.94}, "thermal_conductivity": {"method": "Calculated by the harmonic theory of Allen and Feldman, in r²SCAN+rVV10 without spin, by our plane-wave PAW DFT code. That relaxed the cell's atoms again at its volume, to 0.003 eV/Å, and found its force constants by perturbation theory, at 420 eV and Γ. They were interpolated to 4×4×4 wavevectors. The long-ranged forces of the Born charges are left out in this cell, where the filled and empty levels at that k-point, which may be a defect's, lie within 0.5 eV, and the levels there are smeared by 0.05 eV. A mode's diffusivity sums its couplings to the others by the heat flux, and we gave that sum's delta function a Gaussian's standard deviation of 0.66 meV, which is four spacings of the lower half of the modes. The modes have Bose–Einstein statistics, and the structure is frozen at every temperature. Anharmonicity, the long free paths of sound waves, any electrons' heat and a film's interfaces are left out.", "known_error": "It usually reads low, and it failed its check on changes. For about 35 chalcogenide glasses and films at room temperature, it gave a median of about 0.75 of the measured value, and 0.6 to 1.15 for eight in ten. Most bulk selenides read about 0.7, as did Ge₂Sb₂Te₅, the best-measured film, while one laboratory's films and two Te-rich glasses mostly read high. It followed the changes among bulk Ge–Ga–Se glasses, but among like tellurides it did worse than assuming none. Other temperatures are unchecked, and many such glasses soften or crystallise below 600 K.", "at_300_k_w_per_m_k": 0.235, "along_x_y_and_z_at_300_k_w_per_m_k": [0.263, 0.214, 0.229], "by_temperature_w_per_m_k": {"100 K": 0.191, "150 K": 0.214, "200 K": 0.225, "250 K": 0.231, "300 K": 0.235, "400 K": 0.239, "500 K": 0.241, "600 K": 0.242}}, "run_times": ["r²SCAN+rVV10 relaxation, perturbation theory and Allen–Feldman sums in our DFT code (100 atoms): 516 s on 16 vCPUs (AMD EPYC)."]}